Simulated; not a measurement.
{"formula": "AuPS2", "space_group": "Pm", "property": "piezoelectric response", "method": {"name": "r²SCAN+rVV10, from the Berry phases and stresses of strained cells, the Born charges and the vibrations at Γ, at 0 K, with the response to a field in r²SCAN", "program": "dft", "known_error": "In our tests of r²SCAN on three crystals like wurtzite, d₃₃ was 2 to 20% from the measured one, and a soft crystal's coefficients, or those whose electrons' and atoms' parts largely cancel, can be much further off."}, "notes": ["The coefficients are the independent ones of one domain, in Voigt's notation, with x along a and y in the plane of a and b. e is for a held strain, and d for a free crystal. Both change sign in the inverted crystal.", "The values leave out spin–orbit coupling."], "caution": "The crystal's structure or ground state is in some doubt; see the notes after the results.", "structure": {"cell": {"a": 5.527, "b": 3.224, "c": 5.314, "beta": 112.23}, "sites": [["Au", "1a", 0, 0, 0], ["P", "1a", 0.3426, 0, 0.866], ["S", "1a", 0.6802, 0, 0.1903], ["S", "1b", 0.3376, 0.5, 0.5914]], "relaxed_in": "r²SCAN+rVV10", "starting_structure": "a calculated one from the Alexandria database"}, "values": {"largest_longitudinal_e_C_per_m2": 0.26, "largest_longitudinal_d_pC_per_N": 28.0, "largest_shear_d_pC_per_N": 71.7, "size_of_hydrostatic_d_pC_per_N": 3.1, "largest_longitudinal_g_mV_m_per_N": 263, "largest_thickness_coupling_k2_percent": 1.4, "largest_shear_thickness_coupling_k2_percent": 17.9, "largest_clamped_film_e31f_C_per_m2": 0.89, "largest_harvesting_figure_GPa": 7.2, "e_C_per_m2": {"e11": 0.12, "e12": -0.11, "e13": -0.03, "e15": 0.09, "e24": 0.0, "e26": 0.33, "e31": 0.12, "e32": 0.07, "e33": 0.06, "e35": 0.0}, "d_pC_per_N": {"d11": 1.7, "d12": -0.6, "d13": -2.0, "d15": 8.4, "d24": 11.8, "d26": 70.7, "d31": 0.7, "d32": 0.3, "d33": 1.9, "d35": 0.4}, "elastic_constants_GPa": {"C11": 131, "C12": 4.2, "C13": 13.3, "C22": 144, "C23": 9.5, "C33": 26.9, "C44": 11.0, "C55": 12.5, "C66": 5.0, "C15": -8.3, "C25": -1.2, "C35": 1.1, "C46": -1.8}}, "ground_state": {"method": "r²SCAN+rVV10", "program": "dft", "energy_above_hull_meV_per_atom": 23, "magnetic_order": "none"}, "notes_on_the_results": {"notes": ["The longitudinal e is largest in size along (x, y, z) = (0.69, 0.69, 0.22), at +0.26 C/m². Of that, −0.07 comes from the electrons with the atoms held, and +0.33 from the atoms' shifts.", "A plate's most nearly longitudinal thickness vibration has a coupling k² of up to 1.4%, with the plate's normal along (x, y, z) = (0.62, 0.54, 0.57). Along it, the static permittivity with the cell held is 8.8, and the stiffness against stretching is 47 GPa. A shear thickness vibration's k² is up to 17.9%, with the normal along b. Its motion is along (x, y, z) = (0.95, 0.00, 0.31), with an e of 0.32 C/m² in size and a stiffness at zero field of 4.5 GPa. The static permittivity along that normal is 11.5.", "In a film that its substrate holds in the plane, the transverse coefficient e₃₁,f, which is the charge on its faces for a stretch in the plane, is up to 0.89 C/m² in size, with the film's normal along (x, y, z) = (−0.19, 0.98, 0.05). With that normal, e₃₁,f is +0.89 C/m² for a stretch along (x, y, z) = (0.98, 0.20, −0.10), against +0.08 for one across that. Of the +0.89, −0.32 comes from the electrons with the atoms held, and +1.21 from the atoms' shifts, to which the vibration at 329 cm⁻¹ (64% P and 36% S, by kinetic energy) gives +0.74. The harvesting figure e₃₁,f²/ε is up to 7.2 GPa, with the normal along (x, y, z) = (−0.20, 0.98, 0.07), where the film's relative permittivity is 12.5.", "In size, the largest longitudinal d is 28.0 pC/N, along (x, y, z) = (0.58, 0.81, 0.13). The largest voltage coefficient g of a plate with electrodes on its faces, which is d over the free crystal's permittivity, both along its normal, is 263 mV m/N, along (x, y, z) = (0.64, 0.75, 0.17). The largest shear coefficient of any cut is 71.7 pC/N in size, with the field along b, and the shear in a plane that contains the field. The hydrostatic coefficient, which is the polarisation that an equal pressure on all sides gives, is 3.1 pC/N in size.", "The remaining notes are on the crystal's structure and ground state.", "At its size, the gap in r²SCAN+rVV10 is typically 20 to 40% too narrow, by our tests, and can be under half the real one."]}, "run_times": {"this_property": ["r²SCAN+rVV10 finite-difference Γ-point phonons with their ground state (4 atoms, 240 k-points): 38 s on 16 vCPUs (Intel Xeon).", "r²SCAN DFPT permittivity and Born charges with their ground state (4 atoms, 240 k-points, 1,440-point k-mesh for the density and further k-points of its own for the field's response): 24 s on 16 vCPUs (AMD EPYC).", "r²SCAN+rVV10 single point with Berry-phase polarisation, 9 runs (4 atoms, 420 k-points): 14 to 24 s each on 4 vCPUs (Intel Xeon), summing to 2.6 min.", "Together these used 27 vCPU-minutes."]}}